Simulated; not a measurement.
{"formula": "MnAl2Se2S2", "space_group": "C2", "property": "surface energy and band edges", "of": {"face": "(1 2 -1)", "terminations": ["MnAl2Se2S2, with MnAl2Se2S2 at 1.90 Å beneath it as cut", "MnAl2Se2S2, with MnAl2Se2S2 at 1.90 Å beneath it as cut"]}, "method": {"name": "r²SCAN on a slab, with HSE06 for the band edges that are marked so", "program": "dft", "known_error": "Magnets with a gap are untested, and on ten faces of other crystals ionisation energies were on average 0.8 eV too low in r²SCAN and 0.4 eV off in HSE06, and up to 1.7 and 1.1 too low."}, "notes": ["The slab was started in the crystal's magnetic order, and no other was tried at the face.", "The band edges are the crystal's own, and leave out the face's states in the gap, which either side may hold.", "The moments are sizes, for each element's outermost atoms, however deep those lie. Each is within a sphere whose radius is about 0.4 of its atom's shortest bond, so a change in that bond at the face changes the value by that alone.", "The cut breaks 2.3 Al–S (2.27 Å), 2.3 Al–Se (2.39 Å), 1.2 Mn–S (2.43 Å) and 1.2 Mn–Se (2.55 Å) bonds per nm², for the two new faces together.", "The slab's two sides end in the same planes, but their atoms may lie differently, so its energy and stress are their means, and any pair of numbers has one for each.", "The slab's atoms weren't shaken in DFT, so any distortion that orders the orbitals at the face may have been missed. In our tests with a U on six faces whose ions have a choice of orbitals, shaking lowered two surface energies, by 12 and 23%.", "The slab is bare and stoichiometric. A learned potential (PET-OMat) chose its cut and starting positions, from which r²SCAN relaxed it, with its middle held. A reconstruction may have been missed.", "The remaining notes are on the crystal's structure and ground state.", "r²SCAN can choose the wrong magnetic order, or give one to a crystal that really has none."], "caution": "Some of these results are doubtful; see the notes after them.", "structure": {"cell": {"a": 7.838, "b": 10.487, "c": 5.538, "beta": 133.85}, "sites": [["Mn", "2a", 0, 0, 0], ["Al", "2a", 0, 0.5057, 0], ["Al", "2b", 0, 0.2635, 0.5], ["Se", "4c", 0.2343, 0.6416, 0.4818], ["S", "4c", 0.2249, 0.3796, 0.9786]], "relaxed_in": "r²SCAN", "starting_structure": "a calculated one from the Open Quantum Materials Database", "slab": {"atoms": 126, "thickness_A": 17.1, "surface_cell": {"a": 11.31, "b": 16.19, "gamma": 109.6}}}, "values": {"mean_surface_energy_J_per_m2": 0.68, "ionisation_energy_eV": [6.62, 6.52], "electron_affinity_eV": [3.91, 3.81], "ionisation_energy_hse06_eV": [7.11, 7.0], "electron_affinity_hse06_eV": [3.56, 3.44], "filled_surface_states_above_valence_top_eV": 0.83, "empty_surface_states_below_conduction_bottom_eV": 0.46, "mean_tensile_surface_stress_averaged_over_directions_N_per_m": 0.1, "outer_atoms_move_out_from_slab_middle_A": [{"Se": {"least": -0.02, "greatest": 0.23}, "Al": -0.38, "S": {"least": 0.12, "greatest": 0.73}, "Mn": -0.57}, {"Se": {"least": 0.1, "greatest": 0.97}, "Al": {"least": -0.68, "greatest": -0.29}, "S": {"least": -0.03, "greatest": 0.08}, "Mn": -0.34}], "moment_within_spheres_of_topmost_atoms_μB": [{"Mn": 4.09}, {"Mn": 4.14}], "their_moment_within_spheres_in_the_crystal_μB": [{"Mn": 4.24}, {"Mn": 4.24}]}, "ground_state": {"method": "r²SCAN", "program": "dft", "energy_above_hull_meV_per_atom": 5, "magnetic_order": "antiferromagnetic"}, "notes_on_the_results": {"notes": ["Relaxing moves Se atoms by up to 1.1 Å, so the values are of a face that has rearranged, and may no longer end as it was cut.", "The remaining notes are on the crystal's structure and ground state.", "Without a U, the gap in r²SCAN of a compound with moments on an open d shell can be several times too narrow."]}, "run_times": {"this_property": ["The learned potential PET-OMat, first guess at the structure, which DFT may not use (14 atoms): 11 s on 4 vCPUs (AMD EPYC).", "The learned potential PET-OMat, screening and relaxations of candidate slabs, 6 runs (at most 96 atoms): from 89 s (1 face) to 4.8 min (14 faces) on 16 vCPUs (AMD EPYC), summing to 14 min.", "r²SCAN single point, 29 runs (spin-polarised): from 9 s (14 atoms, 40 k-points) to 9.8 min (70 atoms, 45 k-points, cell with vacuum) on 16 vCPUs (AMD EPYC), summing to 67 min.", "r²SCAN relaxation in a fixed cell, 4 runs (spin-polarised, cell with vacuum): from 99 s (84 atoms, 2 k-points, 6 steps) to 3.6 min (84 atoms, 4 k-points, 8 steps) on 16 vCPUs (AMD EPYC), summing to 9.8 min.", "r²SCAN single point with band energies, 2 runs (bands at 14 k-points, spin-polarised, cell with vacuum): 6.2 min (84 atoms, 9 k-points) and 8.7 min (126 atoms, 4 k-points) on 16 vCPUs (AMD EPYC).", "r²SCAN single point with band energies (14 atoms, 24 k-points, bands at 1 k-point, spin-polarised): 13 s on 4 vCPUs (AMD EPYC).", "HSE06 single point with band energies (14 atoms, 24 k-points, bands at 5 k-points, spin-polarised): 49 s on 16 vCPUs (AMD EPYC).", "HSE06 single point, 2 runs (spin-polarised, cell with vacuum): 5.5 min (56 atoms, 4 k-points) and 6.7 min (84 atoms, 2 k-points) on 16 vCPUs (AMD EPYC).", "Together these used 31 vCPU-hours.", "These runs were for 7 cuts of its faces together."]}}